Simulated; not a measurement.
{"formula": "ZrPSe", "space_group": "Immm", "property": "electric field gradients and quadrupole couplings", "method": {"name": "r²SCAN", "program": "dft", "known_error": "In our tests on 74 crystals, 83 quadrupole couplings of various elements lay typically 10% from the measured ones, and within 25% four times in five, though small ones can be far off."}, "notes": ["The gradients are for atoms at rest. Vzz is the tensor's principal value of largest size. A coupling is the size of eQVzz/h, for the isotope's tabulated quadrupole moment Q (Stone, IAEA, INDC(NDS)-0833, 2021)."], "caution": "Some of these results are doubtful; see the notes after them.", "structure": {"cell": {"a": 3.601, "b": 5.04, "c": 12.818}, "sites": [["Zr", "4i", 0, 0, 0.3734], ["P", "4g", 0, 0.2278, 0], ["Se", "4j", 0.5, 0, 0.2116]], "relaxed_in": "r²SCAN", "starting_structure": "a calculated one from the Alexandria database"}, "values": {"sites": {"Zr": {"Vzz_1e21_V_per_m2": -2.66, "asymmetry": 0.54, "Vzz_axis": "along c", "isotope": "91Zr", "quadrupole_coupling_size_MHz": 11.3, "highest_NQR_line_MHz": 3.23}, "P": {"Vzz_1e21_V_per_m2": 8.71, "asymmetry": 0.38}, "Se": {"Vzz_1e21_V_per_m2": -2.14, "asymmetry": 0.77}}}, "ground_state": {"method": "r²SCAN", "program": "dft", "energy_above_hull_meV_per_atom": 26, "magnetic_order": "none"}, "notes_on_the_results": {"notes": ["At P and Se, a coarser mesh of k-points may change the gradient by up to a quarter, or by 0.04 × 10²¹ V/m² where it is small."]}, "run_times": {"this_property": ["r²SCAN single point with electric field gradients, 2 runs (6 atoms): 8 s (1,875 k-points) and 10 s (3,840 k-points) on 16 vCPUs (AMD EPYC)."]}}